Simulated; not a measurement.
{"formula": "Ca2ZnP2", "space_group": "Cmc2_1", "property": "dielectric response", "method": {"name": "r²SCAN perturbation theory, at 0 K", "program": "dft", "known_error": "In our tests against measurements, in r²SCAN, electronic permittivities of main-group and closed-shell compounds were typically 4% too high (65 crystals), and static ones under 20 were 4% off (85, mostly measured at room temperature)."}, "notes": ["In our tests on crystals that have gaps under 1.5 eV and no Pb or Bi, the electronic permittivity was up to 40% off.", "The indices and the reflectance, at normal incidence, hold well below the gap and above the vibrations, and the polarisability is by Clausius and Mossotti's relation. A single permittivity is a mean over directions, and the single index and the reflectance follow from the mean electronic permittivity. The principal indices are listed lowest first, and the birefringence is their spread.", "Tensors have x along a and y in the plane of a and b, and a Born tensor is that of the atom at its site's listed position, with a row for each direction of the field. An element's sites are numbered in the structure's order.", "The listed frequencies are harmonic, at Γ and transverse, with each degenerate set given once. Stability away from Γ wasn't calculated.", "The static permittivity is for a cell that keeps its shape, so it leaves out any part from a piezoelectric strain.", "The remaining notes are on the crystal's structure and ground state.", "The gap in r²SCAN is typically 20 to 30% too narrow, by our tests."], "caution": "Some of these results are doubtful; see the notes after them.", "structure": {"cell": {"a": 4.064, "b": 15.467, "c": 6.993}, "sites": [["Ca", "4a", 0, 0.0326, 0], ["Ca", "4a", 0, 0.2041, 0.333], ["Zn", "4a", 0, 0.4054, 0.1513], ["P", "4a", 0, 0.1695, 0.7367], ["P", "4a", 0, 0.4379, 0.7944]], "relaxed_in": "r²SCAN", "starting_structure": "a calculated one, made by putting other elements into a structure from the Materials Project or the Crystallography Open Database and relaxing it with the learned potential PET-OMat"}, "values": {"static_permittivity": 15.9, "electronic_permittivity": 8.39, "ionic_permittivity": 7.52, "refractive_index": 2.9, "principal_refractive_indices": [2.87, 2.894, 2.926], "birefringence": 0.056, "reflectance_below_the_gap": 0.237, "electronic_polarisability_Å3_per_formula_unit": 18.7, "static_permittivity_tensor": [[14.7, 0, 0], [0, 17.0, 0], [0, 0, 16.1]], "electronic_permittivity_tensor": [[8.56, 0, 0], [0, 8.24, 0], [0, 0, 8.37]], "born_charges_e": [{"site": "Ca1", "mean": 2.04, "tensor": [[2.27, 0, 0], [0, 1.43, -0.15], [0, -0.14, 2.41]]}, {"site": "Ca2", "mean": 2.44, "tensor": [[2.27, 0, 0], [0, 3.15, -0.53], [0, -0.56, 1.9]]}, {"site": "Zn", "mean": 1.63, "tensor": [[1.85, 0, 0], [0, 1.39, -0.1], [0, 0.25, 1.64]]}, {"site": "P1", "mean": -3.04, "tensor": [[-3.3, 0, 0], [0, -3.13, -0.23], [0, 0, -2.68]]}, {"site": "P2", "mean": -3.07, "tensor": [[-3.08, 0, 0], [0, -2.85, 0.48], [0, 0.2, -3.27]]}], "infrared_active_frequencies_cm-1": [98, 100, 118, 139, 140, 150, 159, 164, 167, 200, 211, 229, 238, 243, 253, 262, 264, 271, 283, 288, 298, 302], "permittivity_that_each_adds": [0.2, 0.35, 0.0, 0.0, 0.09, 0.01, 0.13, 0.0, 0.08, 0.0, 1.83, 0.29, 1.04, 0.93, 0.18, 0.08, 1.45, 0.26, 0.02, 0.51, 0.06, 0.03], "other_optical_frequencies_cm-1": [115, 142, 188, 235, 288], "highest_polar_longitudinal_frequency_cm-1": 353}, "ground_state": {"method": "r²SCAN", "program": "dft", "energy_above_hull_meV_per_atom": 0, "magnetic_order": "none"}, "notes_on_the_results": {"notes": ["The k-mesh may be coarse for the vibrations. It wasn't refined further, since a small error in their forces would change the static permittivity by under 4%.", "Of the 7.52 that the ions add to the mean permittivity, 1.83 comes from the vibration at 211 cm⁻¹ (kinetic energy 60% Ca and 39% P), 1.45 from that at 264 cm⁻¹ (63% P and 37% Ca) and 1.04 from that at 238 cm⁻¹ (69% P and 30% Ca). The lowest vibration that adds 0.1 or more is at 98 cm⁻¹ (80% Zn and 12% Ca), and adds 0.20. The polar vibrations' mean frequency, weighted by what each adds and taken over inverse squares, is 202 cm⁻¹.", "The lowest optical vibration's kinetic energy is 80% Zn and 12% Ca, and the highest one's 77% P and 16% Ca."]}, "run_times": {"this_property": ["r²SCAN DFPT Γ-point phonons, permittivity and Born charges with their ground state (10 atoms, 80 k-points, further k-points of its own for the field's response): 70 s on 16 vCPUs (AMD EPYC)."]}}